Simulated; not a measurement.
{"formula": "Ag2CdSiTe2Se2", "space_group": "C2", "property": "point defect", "of": {"defect": "N on Te's site"}, "method": {"name": "HSE06 supercell at one k-point, with the atoms held where r²SCAN+rVV10 left them after a search in PBEsol, and corrected for its size", "program": "VASP 6.6.1, with our DFT code for the band gap and the permittivities, and pydefect 0.10.1 for the correction"}, "notes": ["Charges from +1 to −1 were calculated, in a supercell of 48 atoms whose images lie 11.4 Å apart. There, at one mean-value k-point, away from Γ, VASP relaxed eight defect structures with PBEsol, and then, with r²SCAN+rVV10, the best at each charge that the defect held. A relaxation stops, often at its first step in the second functional, once it is predicted to gain under 4 meV more in the first or 8 meV in the second, and that gain is counted. One that runs out of steps may have up to 50 meV left. The size correction (after Kumagai and Oba) uses a static permittivity of 10.2 to 11.5 by axis.", "Only the nearest neighbours are listed, so longer bonds may be left out.", "A shallow level's depth isn't the hybrid's own, since the model takes its mass and permittivity from the study in r²SCAN.", "The remaining notes are on the crystal's structure and ground state.", "r²SCAN+rVV10 puts Cu's and Ag's filled d levels too high, so such a compound's gap is typically 0.6 to 1.1 eV too narrow, and can close.", "With spin–orbit coupling a gap in r²SCAN+rVV10 is usually too narrow, so it needn't be nearer the real one than the gap without."], "caution": "Some of these results are doubtful; see the notes after them.", "structure": {"cell": {"a": 13.541, "b": 6.044, "c": 6.004, "beta": 114.75}, "sites": [["Ag", "4c", 0.2487, 0, 0.2842], ["Cd", "2a", 0, 0.533, 0], ["Si", "2b", 0, 0.051, 0.5], ["Te", "4c", 0.1277, 0.8039, 0.8387], ["Se", "4c", 0.1102, 0.253, 0.3738]], "relaxed_in": "r²SCAN+rVV10", "starting_structure": "a calculated one from the Open Quantum Materials Database"}, "values": {"host_band_gap_eV": 1.33, "stable_charges": [0, -1], "transition_levels": [{"charges": "0/-1", "above_valence_band_eV": 0.07, "below_conduction_band_eV": 1.26, "kind": "shallow acceptor"}]}, "ground_state": {"method": "r²SCAN+rVV10", "program": "our DFT code", "energy_above_hull_meV_per_atom": 60, "magnetic_order": "none"}, "notes_on_the_results": {"notes": ["VASP then ran HSE06 on two of the defect's structures and on the perfect cell, with the atoms held. Those are the states that were stable in r²SCAN or might become so, and the hybrid hasn't tested any other charge. The valence-band top is the perfect cell's highest level, moved by r²SCAN's step from its k-point to the true top, and the gap of 1.3 eV is HSE06's by our DFT code. These values leave out spin–orbit coupling, which narrows the ground state's gap by 0.11 eV.", "As the Fermi level rises through the gap, the defect's charge goes from 0 to −1. (0/−1) is shallow: no deeper state of its hole was found, and a hydrogen-like model with a calculated band mass of 0.61 free-electron masses binds it by roughly 0.069 eV. No positive state was found to be stable in the gap.", "Counting from the valence-band top, the study from r²SCAN+rVV10's energies, in the same gap, has (0/−1) shallow, about 0.069 eV from the valence-band top by a hydrogen-like model.", "At a charge of −1, it has 1 Si at 1.67 Å, 1 Cd at 2.22 Å and 2 Ag at 2.24 Å, where Te had 1 Si at 2.53 Å, 2 Ag at 2.75 to 2.78 Å and 1 Cd at 2.83 Å, and lies 0.5 Å off the site, and 2 Ag atoms have moved 0.8 to 1.0 Å towards the defect's site.", "In HSE06 some of the charge is in a band at a charge of 0, so that state is left out.", "These further numbers aren't settled. A state at a charge of 0 isn't counted, since some of the charge is in a band. If it is counted, then by HSE06's own states, at 0 and −1, (0/−1) lies 0.10 eV above the valence-band top. The energy of so spread a hole depends on the cell. At its one k-point, the perfect crystal's highest filled level lies 0.14 eV below the valence-band top, and the hole gains up to 0.10 eV by exchange with itself."], "on_the_method": {"known_error": "Only two deep acceptors' levels were checked, which were 0.06 and 0.13 eV deeper than measured."}}, "run_times": {"this_property": ["Our DFT code, r²SCAN single point, 2 runs (8 atoms): 10 s (48 k-points) and 22 s (200 k-points) on 4 vCPUs.", "Our DFT code, r²SCAN single point with band energies, 3 runs (8 atoms, 96 k-points): from 16 s (bands at 17 k-points) to 44 s (bands at 180 k-points) on 4 vCPUs, summing to 96 s.", "Our DFT code, HSE06 single point with band energies (8 atoms, 75 k-points, bands at 2 k-points): 2.4 min on 16 vCPUs (AMD EPYC).", "Our DFT code, HSE06 single point (8 atoms, 75 k-points): 1.8 min on 16 vCPUs (AMD EPYC).", "Our DFT code, r²SCAN single point with band energies (8 atoms, 100 k-points, bands at 4 k-points): 16 s on 4 vCPUs (AMD EPYC).", "Our DFT code, r²SCAN DFPT Γ-point phonons, permittivity and Born charges with their ground state (8 atoms, 96 k-points, 648-point k-mesh for the density and further k-points of its own for the field's response): 3.2 min on 16 vCPUs (AMD EPYC).", "pydefect, finite-size charge corrections, 8 runs: 2 to 3 s each on 4 vCPUs (AMD EPYC), summing to 17 s.", "Its runs, timed or not, include those on the perfect crystal, and the semilocal search for the defect's structures."]}}